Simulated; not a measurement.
{"formula": "VW6Mo", "space_group": "P4/mmm", "property": "Bader charges", "method": {"name": "r²SCAN, with Bader's analysis of the density", "program": "our DFT code", "known_error": "In our tests on over 100 crystals, our DFT code's and VASP's mean charges of an element differed by 0.01 e in the median, and by about 0.3 e at most, in perchlorates, where our DFT code's match a calculation with all the electrons."}, "notes": ["Sites are numbered by element in the order of the structure's list, and are given only where an element's atoms differ by 0.05 e or more.", "A Bader charge is not an oxidation state: in a salt it's usually smaller, and in an alloy it also counts how the atoms share the space.", "Our own script averages the atoms' charges, and gives any maximum of the density on a bond between two like atoms of a non-metal or metalloid to those atoms.", "Electrons between the atoms, as in an electride, count as an atom's unless the density has a maximum there.", "The values leave out spin–orbit coupling."], "structure": {"cell": {"a": 4.446, "c": 6.287}, "sites": [["V", "1a", 0, 0, 0], ["W", "1b", 0, 0, 0.5], ["W", "1c", 0.5, 0.5, 0], ["W", "4i", 0, 0.5, 0.2477], ["Mo", "1d", 0.5, 0.5, 0.5]], "relaxed_in": "r²SCAN", "starting_structure": "a calculated one from the Open Quantum Materials Database"}, "values": {"mean_charges_e": {"V": 0.89, "W": -0.17, "Mo": 0.16}, "charges_of_unlike_sites_e": {"W1": -0.15, "W2": -0.23, "W3": -0.17}, "mean_basin_volumes_Å3": {"V": 10.1, "W": 16.6, "Mo": 14.5}}, "ground_state": {"method": "r²SCAN", "program": "our DFT code", "energy_above_hull_meV_per_atom": 1, "magnetic_order": "none"}, "run_times": {"this_property": ["Our DFT code, r²SCAN single point with Bader charges (8 atoms, 720 k-points): 52 s on 4 vCPUs (AMD EPYC)."]}}